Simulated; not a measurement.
{"formula": "HfV2", "space_group": "Fd-3m", "property": "the elastic constants, and the bulk, shear and Young's moduli", "method": {"name": "small strains, starting from the crystal as relaxed in PBE", "program": "our DFT code", "run_in": "PBE", "as_run": ["Our DFT code strained the relaxed crystal, in PBE."], "by_quantity": ["elastic constant C₁₁, elastic constant C₁₂, elastic constant C₁₃, elastic constant C₃₃, elastic constant C₄₄, elastic constant C₆₆: PBE; from a calculation that gave no moduli"], "in_general": "The cell is strained slightly along each independent direction, its atoms are relaxed, and the elastic constants are read from the stresses, in the ground state's own method and magnetic order. The moduli are Hill's means for a dense polycrystal at 0 K. They say how a perfect crystal gives at first, and nothing of when it yields or breaks. Our DFT code, VASP or ABINIT gives the forces and stresses, and our own scripts fit the constants to them. Outside our DFT code they also relax the atoms, and they correct VASP's stress for its cutoff."}, "notes": ["Our DFT code strained the relaxed crystal, in PBE."], "structure": {"origin_choice": 2, "cell": {"a": 7.319}, "sites": [["Hf", "8a", 0.125, 0.125, 0.125], ["V", "16d", 0.5, 0.5, 0.5]], "relaxed_in": "PBE", "starting_structure": "a measured one from the Crystallography Open Database"}, "values": {"bulk_modulus_in_GPa": null, "shear_modulus_in_GPa": null, "Young's_modulus_in_GPa": null}, "notes_on_the_results": {"notes": ["Elastic constants in GPa (atoms relaxed under strains of about 2%): C₁₁ = 141, C₁₂ = 145, C₄₄ = −1.1.", "The crystal is mechanically unstable, and has no moduli: a strain in the proportions ε₁ = ε₂ = −0.5, ε₃ = 1 lowers its energy."], "on_the_method": {"caveats": ["The crystal is mechanically unstable, and has no moduli: a strain in the proportions ε₁ = ε₂ = −0.5, ε₃ = 1 lowers its energy."]}}, "run_times": {"this_calculation": ["Our DFT code, PBE relaxation in a fixed cell for the elastic constants, 2 runs (6 atoms, 13×13×13 k-mesh, 3 steps): 12 to 38 s each on 16 vCPUs (AMD EPYC)."]}}